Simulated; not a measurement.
{"formula": "CaMg2RuH8", "space_group": "P-3m1", "property": "Bader charges", "method": {"name": "r²SCAN, with Bader's analysis of the density", "program": "our DFT code", "known_error": "In our tests on over 100 crystals, our DFT code's and VASP's mean charges of an element differed by 0.01 e in the median, and by about 0.3 e at most, in perchlorates, where our DFT code's match a calculation with all the electrons."}, "notes": ["Sites are numbered by element in the order of the structure's list, and are given only where an element's atoms differ by 0.05 e or more.", "A Bader charge is not an oxidation state: in a salt it's usually smaller, and in an alloy it also counts how the atoms share the space.", "Our own script averages the atoms' charges, and gives any maximum of the density on a bond between two like atoms of a non-metal or metalloid to those atoms.", "The remaining notes are on the crystal's structure and ground state.", "The gap in r²SCAN is typically 20 to 30% too narrow, by our tests."], "structure": {"cell": {"a": 4.582, "c": 6.276}, "sites": [["Ca", "1a", 0, 0, 0], ["Mg", "2d", "1/3", "2/3", 0.3644], ["Ru", "1b", 0, 0, 0.5], ["H", "2d", "1/3", "2/3", 0.0643], ["H", "6i", 0.1683, 0.8317, 0.6613]], "relaxed_in": "r²SCAN", "starting_structure": "a calculated one, made by putting other elements into a structure from the Materials Project or the Crystallography Open Database and relaxing it with the learned potential PET-OMat"}, "values": {"mean_charges_e": {"Ca": 1.56, "Mg": 1.68, "Ru": -0.34, "H": -0.57}, "charges_of_unlike_sites_e": {"H1": -0.78, "H2": -0.5}, "mean_basin_volumes_Å3": {"Ca": 14.0, "Mg": 5.6, "Ru": 17.5, "H": 8.9}}, "ground_state": {"method": "r²SCAN", "program": "our DFT code", "energy_above_hull_meV_per_atom": 20, "magnetic_order": "none"}, "run_times": {"this_property": ["Our DFT code, r²SCAN single point with Bader charges (12 atoms, 384 k-points): 13 s on 4 vCPUs (Intel Xeon)."]}}